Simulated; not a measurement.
{"formula": "NaLaIn2Cl6", "space_group": "R3", "property": "spin–orbit splittings at the band edges", "method": {"name": "r²SCAN with spin–orbit coupling", "program": "dft", "known_error": "In our tests on 11 semiconductors with no atom heavier than tellurium, r²SCAN's split-off energies were typically 5% under the measured ones (in Carrier and Wei, arXiv:cond-mat/0403409), while its gaps are usually too narrow, and its spin splittings have had only one test against measurement (Sakano et al., arXiv:1205.3005)."}, "notes": ["The bands, and so the gap, were made self-consistent with spin–orbit coupling, with no atom moved.", "Coordinates of k are in the reciprocal axes of the conventional cell.", "The remaining notes are on the crystal's structure and ground state.", "The gap of a halide in r²SCAN+rVV10 is typically 25 to 35% too narrow, by our tests."], "structure": {"cell": {"a": 7.648, "c": 17.979}, "sites": [["Na", "3a", 0, 0, 0], ["La", "3a", 0, 0, 0.4968], ["In", "3a", 0, 0, 0.2689], ["In", "3a", 0, 0, 0.7734], ["Cl", "9b", 0.0894, 0.7301, 0.0641], ["Cl", "9b", 0.0936, 0.3568, 0.568]], "relaxed_in": "r²SCAN+rVV10", "starting_structure": "a calculated one from the Alexandria database"}, "values": {"r²SCAN_gap_without_the_coupling_eV": 3.81, "r²SCAN_gap_with_the_coupling_eV": 3.75, "valence_top_at": "near k = (0.21, 0, 1.4)", "conduction_bottom_at": "near k = (0.5, −0.33, 0.96)", "valence_spin_splitting_meV": 4, "conduction_spin_splitting_meV": 32, "conduction_spin_splitting_coefficient_α_eV_Å": 0.22}, "ground_state": {"method": "r²SCAN+rVV10", "program": "dft", "energy_above_hull_meV_per_atom": 74, "magnetic_order": "none"}, "notes_on_the_results": {"notes": ["Without the coupling, neither edge is a threefold level that lies clear of the other bands, so no split-off energy is given.", "Spins at the valence edge: the band's two branches lie 3.7 meV apart. The edge is a valley away from the k-points at which time reversal makes them meet, so it has no linear coefficient.", "Spins at the conduction edge: the band's two branches lie 32 meV apart. The edge lies 0.159 Å⁻¹ from the zone-boundary point k = (0, 0.5, 1), where time reversal makes them meet, and 20 meV lower than the band there. Near that point they part by 2αk, with a linear coefficient α of 0.22 eV Å roughly along [3 1 1], 0.09 roughly along [2 3 −1], and next to nothing at right angles to both. The spins keep mostly to one axis, roughly along [3 2 0]. Their component along it makes up 97% of their squared length, with each direction of k weighted by its splitting squared. The points that are equivalent to it, or nearly, have other axes, and over them all the share is 50%. Rashba's pattern makes up 15% of the spins' squared length, with the same weights."]}, "run_times": {"this_property": ["r²SCAN single point, 2 runs (10 atoms): 10 s (3×3×3 k-mesh) and 21 s (5×5×5 k-mesh) on 4 vCPUs (Intel Xeon).", "r²SCAN single point with band energies, 3 runs (10 atoms, 3×3×3 k-mesh): from 14 s (bands at 7 k-points) to 29 s (bands at 42 k-points) on 4 vCPUs (Intel Xeon), summing to 69 s.", "r²SCAN+SOC single point with band energies (10 atoms, 3×3×3 k-mesh, with a search for the band edges over many further k-points): 28 s on 16 vCPUs (Intel Xeon).", "Together these used 14 vCPU-minutes."]}}